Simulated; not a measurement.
{"formula": "BaCrSe3", "space_group": "C222_1", "property": "band gap", "method": {"name": "HSE06, without phonons or spin–orbit coupling", "program": "dft", "known_error": "In our tests HSE06 left no gap in two magnets that are measured to have one of about 1 eV or more."}, "notes": ["The calculation keeps the crystal's symmetry, so it could miss a gap that needs orbitals or charges to order, or atoms to pair.", "The remaining notes are on the crystal's structure and ground state.", "Without a U, r²SCAN+rVV10 can turn an insulating sulfide or selenide with moments into a metal, as r²SCAN did GaV₄S₈ in our tests, though most such metals had no gap in HSE06 either.", "r²SCAN+rVV10 can give a metal moments that are too large, or that the real one lacks, and can choose the wrong order."], "values": {"band_gap_eV": 0.0}, "structure": {"cell": {"a": 6.524, "b": 12.712, "c": 5.982}, "sites": [["Ba", "4b", 0, 0.1668, 0.25], ["Cr", "4a", 0.5119, 0, 0], ["Se", "4b", 0, 0.6592, 0.25], ["Se", "8c", 0.2589, 0.4129, 0.2549]], "relaxed_in": "r²SCAN+rVV10", "starting_structure": "a calculated one from the Alexandria database"}, "ground_state": {"method": "r²SCAN+rVV10", "program": "dft", "energy_above_hull_meV_per_atom": 58, "band_gap_eV": 0.0, "magnetic_order": "antiferromagnetic"}, "run_times": {"this_property": ["HSE06 single point with band energies, 2 runs (20 atoms, 32 k-points, bands at 8 k-points, spin-polarised): 2.3 to 2.6 min each on 32 vCPUs (AMD EPYC).", "PBEsol+U single point, 6 runs (20 atoms, 9 k-points, spin-polarised): 10 to 22 s each on 4 vCPUs (AMD EPYC), summing to 1.7 min.", "PBEsol+U search for the lowest filling of the orbitals (20 atoms, 9 k-points, spin-polarised, light settings): 16 s on 4 vCPUs (AMD EPYC).", "Together these used 2.7 vCPU-hours."]}}